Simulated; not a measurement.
{"formula": "BaCuFeCmO5", "space_group": "P4mm", "property": "relaxed structure and formation energy", "method": {"name": "r²SCAN+U (U = 3 eV on Cu and 2.5 eV on Fe)", "program": "dft", "known_error": "On oxides, oxysalts and halides of mono- and divalent Cu in our tests, each left out of the fit of its elements' energies, it missed measured formation enthalpies by 0.02 eV per atom on average."}, "notes": ["DFT took every step of the relaxation. No distortion of lower symmetry was looked for, except any that an order of spins or orbitals brings, so the crystal may be unstable against one.", "The values with spin–orbit coupling rest on a further run, with no atom moved and the spins started along c. All the others leave it out. With Pa to Cm we haven't tested the coupling's effect on the formation energy against measurement, and it can differ much between functionals and between programs.", "The hull is built from a list of measured and predicted phases of these elements, in the same method. Most of those were relaxed by a learned potential and then loosely by DFT, which in a few left the potential's cell as it was.", "The energies of the metals with a U, and of O₂, F₂ and Cl₂, each have a shift that is fitted to measured formation enthalpies.", "The density takes Cm's mass number as 247.", "A label such as O1 counts that element's sites, in the structure's order.", "Our list of phases has no other structure of this formula, so none was compared.", "Nearly all the compounds of Cm from which the hull is built are copies of like elements' compounds, so a missing competing phase is likelier than usual.", "Curium has no stable isotope, so this crystal is radioactive.", "Its gap is called direct or indirect in the zone of the magnetic cell, which is twice as large as the crystal's primitive cell and folds its bands.", "In our tests on ten oxides and oxychlorides of divalent Cu, the gap in r²SCAN with a U missed measured ones by 0.4 eV on average, and was from 1.0 too narrow to 0.4 too wide.", "With spin–orbit coupling a gap in r²SCAN+U is usually too narrow, so it needn't be nearer the real one than the gap without.", "r²SCAN+U can choose the wrong magnetic order, or give one to a crystal that really has none.", "Where Cu is beyond divalent, the gap and the moments can be false: r²SCAN with a U gave both to LaCuO₃, whose films are paramagnetic metals (Wang et al., arXiv:2504.07369, 2025)."], "caution": "Some of these results are doubtful; see the notes after them.", "structure": {"cell": {"a": 3.91, "c": 7.81}, "sites": [["Ba", "1a", 0, 0, 0], ["Cu", "1b", 0.5, 0.5, 0.2513], ["Fe", "1b", 0.5, 0.5, 0.7219], ["Cm", "1a", 0, 0, 0.4706], ["O", "1b", 0.5, 0.5, 0.958], ["O", "2c", 0.5, 0, 0.2778], ["O", "2c", 0.5, 0, 0.6599]], "relaxed_in": "r²SCAN+U (U = 3 eV on Cu and 2.5 eV on Fe)", "before_relaxation": {"source": "a guess, made by putting other elements into another crystal's structure, with its cell estimated from like compounds, by learned potentials and a fit to DFT's volumes", "space_group": "P4mm", "cell": {"a": 3.884, "c": 7.828}, "sites": [["Ba", "1a", 0, 0, 0], ["Cu", "1b", 0.5, 0.5, 0.2493], ["Fe", "1b", 0.5, 0.5, 0.7082], ["Cm", "1a", 0, 0, 0.464], ["O", "1b", 0.5, 0.5, 0.941], ["O", "2c", 0.5, 0, 0.27], ["O", "2c", 0.5, 0, 0.6388]]}}, "values": {"formation_energy_eV_per_atom": -2.386, "energy_above_hull_meV_per_atom": 0, "band_gap_eV": 0.52, "gap_is_direct": false, "least_direct_gap_eV": 0.99, "density_g_per_cm3": 8.12, "volume_Å3_per_atom": 13.27, "magnetic_order": "antiferromagnetic", "kind_of_order_is_decided_in_this_method": true, "net_moment_μB_per_formula_unit": 0.0, "formation_energy_with_spin_orbit_eV_per_atom": -2.378, "band_gap_with_spin_orbit_eV": 0.3, "dimensions_of_bonding": 3, "is_polar": true, "nearest_neighbours_Å": {"Fe–O": 1.84, "Cu–O": 1.97, "Cm–O": 2.45, "Ba–O": 2.78}, "neighbours": {"Ba": "12 O (4 at 2.78, 4 at 2.92 and 4 at 3.30 Å) [distorted BaO₁₂ cuboctahedron]", "Cu": "5 O (4 at 1.97 and 1 at 2.29 Å) [CuO₅ square pyramid]", "Fe": "5 O (1 at 1.84 and 4 at 2.01 Å) [FeO₅ square pyramid]", "Cm": "8 O (4 at 2.45 and 4 at 2.47 Å) [CmO₈ cube]", "O1": "1 Fe at 1.84 Å, 1 Cu at 2.29 Å (Fe–O–Cu 180°) and 4 Ba at 2.78 Å", "O2": "2 Cu at 1.97 Å (168° apart), 2 Cm at 2.47 Å and 2 Ba at 2.92 Å", "O3": "2 Fe at 2.01 Å (152° apart), 2 Cm at 2.45 Å and 2 Ba at 3.30 Å"}, "shortest_distances_of_other_pairs_Å": {"Cu–Cm": 3.25, "Fe–Cm": 3.39, "Ba–Cu": 3.39, "Ba–Fe": 3.52, "Cu–Fe": 3.68, "Ba–Cm": 3.68, "Ba–Ba": 3.91, "Cu–Cu": 3.91, "Fe–Fe": 3.91, "Cm–Cm": 3.91}, "lowest_mixture_of_other_formulas": [{"formula": "BaCuCm2O5", "space_group": "P4/mbm", "share_of_atoms": 0.5, "formation_energy_eV_per_atom": -2.87, "structure_is_by_analogy": true}, {"formula": "BaFe2O4", "space_group": "Cmc2_1", "share_of_atoms": 0.389, "formation_energy_eV_per_atom": -2.172, "structure_is_from": "the Materials Project"}, {"formula": "CuO", "space_group": "C2/c", "share_of_atoms": 0.111, "formation_energy_eV_per_atom": -0.813, "structure_is_from": "the Materials Project"}], "energy_above_that_mixture_meV_per_atom": -16}, "notes_on_the_results": {"notes": ["Through its 12 O, Ba shares faces with 4 Ba, 4 Cu, 4 Fe and 2 Cm, and corners with 4 Ba and 8 Cm. Through its 5 O, Cu shares faces with 4 Ba, edges with 4 Cm, and corners with 4 Cu (Cu–O–Cu 168°) and 1 Fe. Through its 5 O, Fe shares faces with 4 Ba, edges with 4 Cm, and corners with 1 Cu and 4 Fe (Fe–O–Fe 152°). Through its 8 O, Cm shares faces with 2 Ba, edges with 4 Cu, 4 Fe and 4 Cm, and corners with 8 Ba.", "The formation energy is relative to bcc Ba, Cu's fitted energy, Fe's fitted energy, antiferromagnetic distorted double hcp Cm and O₂'s fitted energy.", "The relaxed crystal is itself among the listed phases, one built by analogy with a form of BaSmCuFeO₅.", "Occupations of the d shells' natural orbitals, out of 1 for each spin, with U = 3 eV on Cu and 2.5 eV on Fe: Cu, majority 1.00 × 3, 0.98, 0.97 and minority 1.00 × 3, 0.97, 0.43; Fe, majority 1.00 × 3, 0.99, 0.98 and minority 0.26 × 2, 0.16 × 2, 0.09.", "The electrons with a U may settle in several states, and this is the lowest that a search found in this cell."]}, "run_times": {"relaxation_and_ground_state": ["r²SCAN+U single point, 19 runs (spin-polarised): from 26 s (9 atoms, 72 k-points) to 3.0 min (9 atoms, 810 k-points) on 4 vCPUs (Intel Xeon), summing to 24 min.", "r²SCAN+U single point, 6 runs (18 atoms, spin-polarised): from 17 s (72 k-points, light settings) to 1.8 min (200 k-points) on 16 vCPUs, summing to 5.4 min.", "r²SCAN+U search for the lowest filling of the orbitals, 2 runs (spin-polarised, light settings): 19 s (18 atoms, 9 k-points) and 40 s (9 atoms, 18 k-points) on 4 vCPUs (Intel Xeon).", "r²SCAN+U relaxation, 3 runs (spin-polarised, 9 steps): from 2.4 min (9 atoms, 300 k-points) to 4.2 min (18 atoms, 72 k-points) on 16 vCPUs (Intel Xeon), summing to 10 min.", "r²SCAN+U single point with band energies, 2 runs (18 atoms, 200 k-points, spin-polarised): 89 s (bands at 35 k-points) and 2.2 min (bands at 108 k-points) on 16 vCPUs (Intel Xeon).", "r²SCAN+U single point with band energies (18 atoms, 64 k-points, bands at 10 k-points, spin-polarised): 4.0 min on 4 vCPUs (Intel Xeon).", "r²SCAN+U+SOC single point with band energies, 2 runs (18 atoms, 64 k-points): 2.5 min (bands at 10 k-points) and 11 min (with a search for the band edges over many further k-points) on 16 vCPUs (Intel Xeon).", "Together these used 11 vCPU-hours."]}}